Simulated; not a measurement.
{"formula": "AlPSe4", "space_group": "C2/c", "property": "infrared spectrum", "method": {"name": "r²SCAN+rVV10, from the harmonic vibrations at Γ and the Born charges, with the response to a field in r²SCAN", "program": "dft", "known_error": "In our tests of r²SCAN on 200 measured infrared and Raman lines of 41 crystals, half of the frequencies were within 1.6% and nine in ten within 7%, soft ones worst, but no intensity was compared with a measurement."}, "notes": ["By symmetry, the optical modes are 8Ag + 10Bg, seen in Raman spectra alone; and 7Au + 8Bu, seen in infrared spectra alone.", "Only a few kinds of bond are examined in naming a mode's motion, so it may also stretch others.", "The lines are at their harmonic, transverse frequencies. Stability away from Γ wasn't calculated. Intensities are areas, averaged over directions and for a mole of the formula as it's written. A relative one has the largest as 100, and is null where symmetry forbids the line. Brackets give the direction of the field that is absorbed. Only the main shares of the kinetic energy are given.", "The remaining notes are on the crystal's structure and ground state.", "The gap in r²SCAN+rVV10 is typically 20 to 30% too narrow, by our tests."], "caution": "The crystal's structure or ground state is in some doubt; see the notes after the results.", "values": {"infrared_active_lines": 15, "strongest_line_cm-1": 359, "its_intensity_km_per_mol": 1220, "total_intensity_km_per_mol": 1561, "highest_polar_longitudinal_frequency_cm-1": 481, "lines": [{"frequency_cm-1": 22, "symmetry": "Ag", "relative_intensity": null, "raman_active": true, "kinetic_energy": "Se 85%"}, {"frequency_cm-1": 23, "symmetry": "Bg", "relative_intensity": null, "raman_active": true, "kinetic_energy": "Se 83%"}, {"frequency_cm-1": 36, "symmetry": "Au (∥ b)", "relative_intensity": 0, "raman_active": false, "kinetic_energy": "Se 100%"}, {"frequency_cm-1": 51, "symmetry": "Ag", "relative_intensity": null, "raman_active": true, "kinetic_energy": "Se 100%"}, {"frequency_cm-1": 54, "symmetry": "Bg", "relative_intensity": null, "raman_active": true, "kinetic_energy": "Se 83%"}, {"frequency_cm-1": 78, "symmetry": "Au (∥ b)", "relative_intensity": 0, "raman_active": false, "kinetic_energy": "Se 100%"}, {"frequency_cm-1": 81, "symmetry": "Bg", "relative_intensity": null, "raman_active": true, "kinetic_energy": "Se 88%"}, {"frequency_cm-1": 81, "symmetry": "Bu (⊥ b)", "relative_intensity": 0, "raman_active": false, "kinetic_energy": "Se 86%"}, {"frequency_cm-1": 85, "symmetry": "Ag", "relative_intensity": null, "raman_active": true, "kinetic_energy": "Se 100%"}, {"frequency_cm-1": 88, "symmetry": "Bg", "relative_intensity": null, "raman_active": true, "kinetic_energy": "Se 86%"}, {"frequency_cm-1": 89, "symmetry": "Bu (⊥ b)", "relative_intensity": 0, "raman_active": false, "kinetic_energy": "Se 84%, Al 16%"}, {"frequency_cm-1": 125, "symmetry": "Bg", "relative_intensity": null, "raman_active": true, "kinetic_energy": "Se 87%"}, {"frequency_cm-1": 127, "symmetry": "Bu (⊥ b)", "relative_intensity": 0, "raman_active": false, "kinetic_energy": "Se 87%"}, {"frequency_cm-1": 130, "symmetry": "Bu (⊥ b)", "relative_intensity": 0, "raman_active": false, "kinetic_energy": "Se 88%"}, {"frequency_cm-1": 134, "symmetry": "Bg", "relative_intensity": null, "raman_active": true, "kinetic_energy": "Se 89%"}, {"frequency_cm-1": 194, "symmetry": "Ag", "relative_intensity": null, "raman_active": true, "kinetic_energy": "Se 90%"}, {"frequency_cm-1": 196, "symmetry": "Au (∥ b)", "relative_intensity": 0, "raman_active": false, "kinetic_energy": "Se 99%"}, {"frequency_cm-1": 196, "symmetry": "Ag", "relative_intensity": null, "raman_active": true, "kinetic_energy": "Se 100%"}, {"frequency_cm-1": 197, "symmetry": "Au (∥ b)", "relative_intensity": 0, "raman_active": false, "kinetic_energy": "Se 91%"}, {"frequency_cm-1": 236, "symmetry": "Ag", "relative_intensity": null, "raman_active": true, "kinetic_energy": "Se 100%"}, {"frequency_cm-1": 238, "symmetry": "Au (∥ b)", "relative_intensity": 0, "raman_active": false, "kinetic_energy": "Se 100%"}, {"frequency_cm-1": 302, "symmetry": "Bg", "relative_intensity": null, "raman_active": true, "kinetic_energy": "Al 64%, Se 22%"}, {"frequency_cm-1": 302, "symmetry": "Bu (⊥ b)", "relative_intensity": 2, "raman_active": false, "kinetic_energy": "Al 65%, Se 22%"}, {"frequency_cm-1": 314, "symmetry": "Bu (⊥ b)", "relative_intensity": 1, "raman_active": false, "kinetic_energy": "Al 65%, Se 21%"}, {"frequency_cm-1": 314, "symmetry": "Bg", "relative_intensity": null, "raman_active": true, "kinetic_energy": "Al 63%, Se 21%, P 16%"}, {"frequency_cm-1": 358, "symmetry": "Ag", "relative_intensity": null, "raman_active": true, "kinetic_energy": "Al 52%, P 33%, Se 15%", "motion": "stretches P–Se"}, {"frequency_cm-1": 359, "symmetry": "Au (∥ b)", "relative_intensity": 100, "raman_active": false, "kinetic_energy": "Al 53%, P 31%, Se 15%"}, {"frequency_cm-1": 436, "symmetry": "Bu (⊥ b)", "relative_intensity": 12, "raman_active": false, "kinetic_energy": "P 67%, Se 21%", "motion": "stretches P–Se"}, {"frequency_cm-1": 439, "symmetry": "Bg", "relative_intensity": null, "raman_active": true, "kinetic_energy": "P 67%, Se 21%", "motion": "stretches P–Se"}, {"frequency_cm-1": 444, "symmetry": "Bu (⊥ b)", "relative_intensity": 11, "raman_active": false, "kinetic_energy": "P 67%, Se 21%", "motion": "stretches P–Se"}, {"frequency_cm-1": 454, "symmetry": "Bg", "relative_intensity": null, "raman_active": true, "kinetic_energy": "P 65%, Se 20%, Al 15%", "motion": "stretches P–Se"}, {"frequency_cm-1": 472, "symmetry": "Ag", "relative_intensity": null, "raman_active": true, "kinetic_energy": "P 53%, Al 36%", "motion": "stretches P–Se"}, {"frequency_cm-1": 480, "symmetry": "Au (∥ b)", "relative_intensity": 0, "raman_active": false, "kinetic_energy": "P 56%, Al 35%", "motion": "stretches P–Se"}]}, "structure": {"cell": {"a": 11.157, "b": 5.969, "c": 11.223, "beta": 115.99}, "sites": [["Al", "4e", 0, 0.0608, 0.25], ["P", "4e", 0, 0.5603, 0.25], ["Se", "8f", 0.046, 0.2113, 0.9211], ["Se", "8f", 0.1722, 0.3333, 0.2953]], "relaxed_in": "r²SCAN+rVV10", "starting_structure": "a calculated one from the Open Quantum Materials Database"}, "ground_state": {"method": "r²SCAN+rVV10", "program": "dft", "energy_above_hull_meV_per_atom": 18, "magnetic_order": "none"}, "notes_on_the_results": {"notes": ["The Born charges, as means over directions and each element's atoms, are 2.22 for Al, 2.27 for P and −1.12 for Se. A line's dipole needn't follow from the mean Born charges, since their principal values run from 1.23 to 3.98 for Al, from 1.37 to 3.87 for P and from −2.04 to −0.39 for Se.", "The remaining notes are on the crystal's structure and ground state.", "The crystal's relaxation began in space group P-1 with 12 atoms in the primitive cell, and ended within 0.03 Å of the higher symmetry of space group C2/c.", "The crystal lies 18 meV per atom above another structure of this formula, one built by analogy with a form of AlPS₄, in space group P-42c."]}, "run_times": {"this_property": ["r²SCAN+rVV10 finite-difference Γ-point phonons with their ground state (12 atoms, 60 k-points): 2.0 min on 16 vCPUs (AMD EPYC).", "r²SCAN DFPT permittivity and Born charges with their ground state (12 atoms, 60 k-points, further k-points of its own for the field's response): 41 s on 16 vCPUs (Intel Xeon).", "Together these used 44 vCPU-minutes."]}}